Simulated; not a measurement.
{"formula": "RbK2GdNb2O8", "space_group": "P-3m1", "property": "electric field gradients and quadrupole couplings", "method": {"name": "r²SCAN", "program": "dft", "known_error": "In our tests on 74 crystals, none a known magnet or with a U, 83 quadrupole couplings lay typically 10% from the measured ones, but small ones can be far off, and in four salts with nearly degenerate d orbitals Fe's Mössbauer splittings were mostly 1.6 to 3 times too large."}, "notes": ["The gradients are for atoms at rest. Vzz is the tensor's principal value of largest size. A coupling is the size of eQVzz/h, for the isotope's tabulated quadrupole moment Q (Stone, IAEA, INDC(NDS)-0833, 2021). A site's number counts its element's sites in the structure's order.", "Spin–orbit coupling is left out, which can move the gradients at and beside Gd. In our tests it moved some heavy elements' by next to nothing, and Bi's in Bi₂Se₃ by over half.", "The gradient at Gd is less sure than the known error says: in our tests on three metals, Gd's was 0.4 to 1.6 times the measured one.", "The gradients are those of the magnetic state, whose order, uneven filling of the orbitals or slight distortion can give a site a gradient or an asymmetry that the structure's symmetry forbids. Where it makes a site's atoms differ, the largest is given. An NQR line leaves out the hyperfine field of that order, which would split it.", "The remaining notes are on the crystal's structure and ground state.", "In a wide-gap oxide of Ti, V, Nb, Ta, Mo or W, the gap in r²SCAN is typically 0 to 15% below the measured edge of absorption, by our tests.", "r²SCAN can choose the wrong magnetic order, or give one to a crystal that really has none."], "caution": "The crystal's structure or ground state is in some doubt; see the notes after the results.", "structure": {"cell": {"a": 6.169, "c": 7.716}, "sites": [["Rb", "1a", 0, 0, 0], ["K", "2d", "1/3", "2/3", 0.3292], ["Gd", "1b", 0, 0, 0.5], ["Nb", "2d", "1/3", "2/3", 0.7705], ["O", "2d", "1/3", "2/3", 0.003], ["O", "6i", 0.1714, 0.8286, 0.6788]], "relaxed_in": "r²SCAN", "starting_structure": "a calculated one from the Open Quantum Materials Database"}, "values": {"sites": {"Rb": {"Vzz_1e21_V_per_m2": -4.21, "asymmetry": 0.0, "isotope": "87Rb", "quadrupole_coupling_size_MHz": 13.6, "highest_NQR_line_MHz": 6.79}, "K": {"Vzz_1e21_V_per_m2": -1.73, "asymmetry": 0.0, "isotope": "39K", "quadrupole_coupling_size_MHz": 2.52, "highest_NQR_line_MHz": 1.26}, "Gd": {"Vzz_1e21_V_per_m2": -7.04, "asymmetry": 0.0, "isotope": "155Gd", "quadrupole_coupling_size_MHz": 216, "highest_NQR_line_MHz": 108}, "Nb": {"Vzz_1e21_V_per_m2": -5.96, "asymmetry": 0.0, "Vzz_axis": "along c (towards a neighbouring O)", "isotope": "93Nb", "quadrupole_coupling_size_MHz": 46.1, "highest_NQR_line_MHz": 7.68}, "O1": {"Vzz_1e21_V_per_m2": -1.22, "asymmetry": 0.0, "isotope": "17O", "quadrupole_coupling_size_MHz": 0.752, "highest_NQR_line_MHz": 0.226}, "O2": {"Vzz_1e21_V_per_m2": -1.14, "asymmetry": 0.29, "isotope": "17O", "quadrupole_coupling_size_MHz": 0.709, "highest_NQR_line_MHz": 0.209}}}, "ground_state": {"method": "r²SCAN", "program": "dft", "energy_above_hull_meV_per_atom": 17, "magnetic_order": "ferromagnetic", "kind_of_order_is_decided_in_this_method": false}, "notes_on_the_results": {"notes": ["By Löwdin's projections, Nb's d orbitals hold 3.25 electrons, and dxy + dx²−y² − (dxz + dyz)/2 − dz² is −0.14, with z along the axis of Vzz. These counts move charge from anions to cations, so they compare only between sites with like neighbours, and to about 0.03 electron. A positive imbalance makes Vzz more positive, but uneven p orbitals, which aren't counted, often outweigh it.", "The remaining notes are on the crystal's structure and ground state.", "The magnetic order is undecided, since the lowest states are too close to rank with confidence.", "The gap depends on the order: in r²SCAN and on the same k-points, another state, with opposed spins and no net moment, has a gap that is 0.09 eV wider."]}, "run_times": {"this_property": ["r²SCAN single point with electric field gradients (14 atoms, 144 k-points, spin-polarised): 65 s on 4 vCPUs (Intel Xeon).", "r²SCAN single point (14 atoms, 144 k-points, spin-polarised): 78 s on 4 vCPUs (Intel Xeon).", "Together these used 9.5 vCPU-minutes."]}}